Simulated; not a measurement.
{"material": "amorphous Al₄₁Si₃₂Ba₂₇ oxynitride with 19% N", "family": "silicate glasses and oxynitrides", "design": {"base": "Al", "second": "Ba", "second_percent": 27, "third": "Si", "third_percent": 32, "fourth": null, "fourth_percent": 0, "nitrogen": 19}, "nominal_atomic_percent": {"Al": 17.14, "Ba": 11.28, "N": 11.06, "O": 47.15, "Si": 13.37}, "method": "One cell of this glass, which learned potentials quenched from the melt and DFT then relaxed. One cell's values scatter about the glass's. Springs kept the hot anions from pairing. So fast a quench leaves more disorder than a real glass has, and the composition may really crystallise or unmix. VASP then calculated the cells in r²SCAN+rVV10 at one k-point, without spin. A learned potential proposes how the ions follow a strain or a field, and directions in which it slides are pinned. That can leave one cell's modulus a fifth too high. The moduli are Voigt's averages, an upper bound. Neighbours are counted within 1.32 times the cation's usual distance to its three nearest anions, and their means are over the cations. The mean bond length averages each kind of bond's median. The formation energy is from the elements' crystals and molecules, with no correction. The electrons' responses are plain r²SCAN's. The spectrum is of independent electrons on a finer mesh, with the empty bands raised by HSE06's shift. Tauc's line is fitted where α is 30,000 to 200,000 per cm, and no gap is given where it ends well below the cells' lowest transitions. The index is at 633 nm, from ε∞ in a finite field, with that spectrum's dispersion.", "check_against_measurements": {"summary": "Against measurements on dense films and bulk glasses of oxides and oxynitrides, this method's mean error, and its root-mean-square error in a change, were: density 1% low and 5% (45 cases); Young's modulus 18% low and 21% (29 cases); index 1% high and 3% (34 cases); dielectric constant κ 3% low and 37% (76 cases); Tauc gap 13% low and 23% (31 cases, and 1 with no value). Over amorphous materials of all sorts, they were 1% high and 2% for 50 bond lengths, and 1% high and 13% for 53 coordination numbers. No formation energy or thermal conductivity was compared.", "properties": {"density": {"bar": "met", "least_change_taken_as_resolved": "12%"}, "Young's modulus": {"bar": "missed, with an error in a change of 21% (23% among films), against a bar of 11% and 64% for predicting no change", "least_change_taken_as_resolved": "26%"}, "refractive index": {"bar": "missed, with an error in a change of 4.1% among films, against a bar of 3.5% and 19% for predicting no change", "least_change_taken_as_resolved": "7%"}, "dielectric constant κ": {"bar": "missed, with an error in a change of 37% (45% among films), against a bar of 15% and 90% for predicting no change", "least_change_taken_as_resolved": "57%"}, "Tauc gap": {"bar": "missed, with an error in a change of 23%, against a bar of 9% and 39% for predicting no change", "least_change_taken_as_resolved": "26%"}, "mean bond length": {"bar": "missed, with an error in a change of 2.7% among films, against a bar of 2% and 22% for predicting no change", "least_change_taken_as_resolved": "4%"}, "mean coordination number": {"bar": "missed, with an error in a change of 13% (15% among films), against a bar of 10% and 69% for predicting no change", "least_change_taken_as_resolved": "17%"}}}, "atoms_in_the_cell": {"Al": 17, "Ba": 11, "N": 11, "O": 48, "Si": 14}, "density_g_per_cm3": 3.7, "youngs_modulus_gpa": 81.615, "mean_coordination": 4.857, "mean_bond_length_angstrom": 2.163, "formation_energy_ev_per_atom": -2.824, "bulk_modulus_gpa": 66.44, "shear_modulus_gpa": 31.505, "failures": [], "structure_from_the_learned_potential": {"cubic_cell_side_angstrom": 11.4, "positions_angstrom": {"Al": [[1.491, 5.597, 6.717], [5.103, 2.967, 4.862], [4.293, 8.589, 3.953], [6.223, 0.867, 2.478], [0.274, 9.986, 1.143], [8.267, 7.557, 0.27], [2.188, 4.233, 9.46], [4.728, 2.255, 9.397], [1.486, 1.411, 1.469], [6.026, 9.22, 1.602], [3.053, 4.021, 2.524], [8.29, 10.42, 3.226], [2.157, 2.753, 6.455], [4.342, 0.296, 0.368], [10.378, 5.735, 4.676], [7.916, 4.59, 6.327], [11.02, 11.389, 3.613]], "Ba": [[7.388, 7.648, 4.98], [11.265, 5.281, 1.071], [8.899, 0.954, 0.014], [0.697, 8.722, 6.201], [5.974, 10.082, 8.885], [8.477, 3.187, 3.344], [9.609, 6.397, 8.488], [4.543, 6.465, 0.356], [2.76, 0.215, 4.308], [10.2, 0.214, 7.197], [4.938, 5.172, 7.561]], "N": [[10.847, 4.501, 3.473], [6.726, 3.195, 5.799], [6.15, 0.393, 6.763], [2.483, 8.758, 4.094], [10.35, 2.084, 9.21], [1.598, 2.907, 2.573], [4.356, 4.298, 3.823], [10.013, 9.972, 2.872], [5.269, 1.719, 11.04], [2.611, 6.14, 2.855], [0.55, 8.198, 2.005]], "O": [[6.32, 4.259, 0.107], [3.81, 3.708, 9.482], [8.184, 3.684, 9.697], [4.599, 8.471, 2.217], [11.303, 6.038, 6.172], [1.584, 10.445, 0.103], [3.956, 3.905, 1.015], [8.288, 5.894, 11.074], [8.507, 10.635, 9.486], [7.722, 10.649, 4.905], [10.697, 1.756, 3.655], [7.933, 0.571, 2.493], [0.986, 3.063, 5.249], [1.692, 1.706, 9.596], [5.597, 0.95, 4.151], [0.68, 3.911, 10.303], [9.043, 8.148, 10.228], [8.657, 5.364, 4.94], [5.613, 10.973, 1.431], [0.776, 11.358, 2.283], [8.862, 3.582, 0.831], [7.313, 6.018, 7.16], [6.012, 2.533, 2.069], [4.304, 7.341, 8.95], [0.18, 1.709, 0.27], [8.19, 1.787, 7.758], [2.029, 10.55, 8.831], [5.918, 2.76, 8.26], [9.272, 4.033, 7.372], [0.254, 10.945, 5.143], [3.161, 0.917, 1.443], [3.958, 0.864, 8.662], [1.852, 4.116, 7.651], [3.996, 10.33, 10.664], [9.35, 7.513, 1.663], [6.654, 8.259, 0.277], [2.843, 5.711, 5.644], [7.239, 9.122, 2.814], [1.822, 6.948, 7.85], [10.561, 9.286, 8.481], [3.767, 2.504, 5.872], [2.41, 5.857, 10.116], [10.262, 7.49, 4.154], [1.759, 1.132, 7.083], [10.408, 10.088, 11.249], [2.203, 8.344, 10.154], [4.828, 6.981, 4.552], [5.15, 9.867, 4.921]], "Si": [[9.702, 9.584, 9.836], [7.934, 4.33, 11.176], [5.314, 3.052, 0.684], [2.383, 0.711, 8.502], [0.278, 2.327, 10.172], [6.176, 11.143, 5.25], [10.339, 8.286, 2.718], [2.727, 7.152, 9.187], [9.079, 2.925, 8.551], [3.696, 5.797, 4.256], [2.446, 9.923, 10.307], [0.344, 3.107, 3.75], [1.898, 7.713, 2.949], [6.67, 1.964, 7.07]]}}, "structure_relaxed_by_dft": {"cubic_cell_side_angstrom": 11.381, "positions_angstrom": {"Al": [[1.477, 5.587, 6.707], [5.099, 2.946, 4.848], [4.28, 8.574, 3.945], [6.209, 0.879, 2.475], [0.283, 9.977, 1.129], [8.253, 7.545, 0.258], [2.19, 4.232, 9.446], [4.728, 2.25, 9.378], [1.488, 1.402, 1.466], [6.009, 9.207, 1.593], [3.038, 4.018, 2.519], [8.272, 10.403, 3.226], [2.152, 2.75, 6.451], [4.335, 0.293, 0.376], [10.357, 5.728, 4.668], [7.904, 4.588, 6.322], [11.0, 11.362, 3.6]], "Ba": [[7.37, 7.616, 4.951], [11.233, 5.254, 1.075], [8.895, 0.959, 0.03], [0.72, 8.707, 6.181], [5.96, 10.065, 8.897], [8.461, 3.179, 3.349], [9.627, 6.382, 8.485], [4.535, 6.46, 0.365], [2.749, 0.234, 4.309], [10.196, 0.223, 7.16], [4.925, 5.16, 7.528]], "N": [[10.833, 4.493, 3.47], [6.721, 3.19, 5.786], [6.122, 0.394, 6.76], [2.47, 8.73, 4.081], [10.341, 2.056, 9.185], [1.594, 2.893, 2.575], [4.343, 4.287, 3.82], [9.993, 9.954, 2.87], [5.257, 1.715, 11.026], [2.601, 6.12, 2.837], [0.545, 8.192, 1.98]], "O": [[6.308, 4.257, 0.096], [3.806, 3.699, 9.463], [8.188, 3.67, 9.685], [4.584, 8.457, 2.208], [11.272, 6.029, 6.165], [1.58, 10.464, 0.084], [3.938, 3.901, 1.006], [8.286, 5.887, 11.044], [8.471, 10.626, 9.487], [7.709, 10.631, 4.906], [10.668, 1.746, 3.645], [7.918, 0.579, 2.503], [0.981, 3.041, 5.243], [1.693, 1.667, 9.601], [5.588, 0.967, 4.152], [0.679, 3.898, 10.272], [9.041, 8.135, 10.208], [8.639, 5.355, 4.928], [5.611, 10.957, 1.434], [0.778, 11.333, 2.278], [8.854, 3.585, 0.841], [7.306, 6.023, 7.153], [5.997, 2.546, 2.074], [4.287, 7.333, 8.93], [0.172, 1.718, 0.286], [8.186, 1.774, 7.733], [2.049, 10.507, 8.795], [5.927, 2.756, 8.257], [9.264, 4.023, 7.355], [0.273, 10.933, 5.128], [3.169, 0.91, 1.471], [3.961, 0.859, 8.64], [1.852, 4.112, 7.641], [3.999, 10.305, 10.655], [9.321, 7.488, 1.661], [6.64, 8.253, 0.265], [2.817, 5.721, 5.63], [7.225, 9.106, 2.802], [1.786, 6.927, 7.859], [10.527, 9.294, 8.443], [3.767, 2.508, 5.878], [2.405, 5.845, 10.119], [10.26, 7.472, 4.141], [1.752, 1.129, 7.074], [10.398, 10.083, 11.222], [2.19, 8.326, 10.161], [4.817, 6.968, 4.545], [5.139, 9.853, 4.896]], "Si": [[9.68, 9.579, 9.815], [7.924, 4.326, 11.156], [5.3, 3.052, 0.679], [2.385, 0.698, 8.486], [0.279, 2.311, 10.157], [6.159, 11.129, 5.25], [10.319, 8.273, 2.703], [2.71, 7.14, 9.183], [9.072, 2.909, 8.532], [3.679, 5.786, 4.245], [2.449, 9.905, 10.288], [0.34, 3.095, 3.742], [1.887, 7.697, 2.926], [6.664, 1.96, 7.054]]}}, "run_times": ["melt and quench on the learned potential PET-MAD-S 1.6 (with VASP's single points, to correct its pressure), 6 runs (98 to 101 atoms): 6,300 to 8,444 s each on 4 vCPUs (AMD EPYC).", "r²SCAN+rVV10 relaxation in VASP, 6 runs (98 to 101 atoms): 284 to 721 s each on 16 vCPUs (AMD EPYC).", "r²SCAN response to a field in VASP, 4 runs (98 to 101 atoms): 790 to 1,845 s each on 16 vCPUs (AMD EPYC, Intel Xeon).", "r²SCAN+rVV10 force constants in VASP, 4 runs (98 to 101 atoms): 388 to 738 s each on 16 vCPUs (AMD EPYC, Intel Xeon).", "r²SCAN+rVV10 elastic constants in VASP, 6 runs (98 to 101 atoms): 591 to 1,040 s each on 16 vCPUs (AMD EPYC).", "HSE06 levels in VASP, 4 runs (98 to 101 atoms): 102 to 231 s each on 16 vCPUs (AMD EPYC, Intel Xeon).", "r²SCAN optical spectrum in VASP, 4 runs (98 to 101 atoms): 421 to 1,088 s each on 16 vCPUs (AMD EPYC, Intel Xeon)."]}